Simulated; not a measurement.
{"formula": "LaMg2GaSi", "space_group": "I4mm", "property": "optical response and colour of a metal", "method": {"name": "r²SCAN", "program": "dft", "known_error": "In our tests on 21 metals, its reflectance near 633 nm missed the measured one by 4 percentage points in the median, but by 19 to 28 in copper, TiN and AuAl₂, and in an earlier test by 38 in VN."}, "notes": ["The spectrum is that of independent particles, without local fields or spin–orbit coupling. The free electrons' damping isn't calculated, but taken as 0.1 eV. The transitions between bands are smeared by 0.1 eV, and their lifetimes, which would smooth peaks and dips, are left out.", "A reflectance is a flat surface's at normal incidence, and the colour is that of its mirror reflection in daylight. They and ε are means over polarisations. The film is free-standing and has that mean ε, and the sunlight is AM1.5G. The sphere is far smaller than the wavelength, and a value for a range is a mean over photon energy.", "These are the figures of the magnetic order that is given, and can change much with that order. The plasma energy and colour can be far off if the moments are false. r²SCAN misplaces the f levels of La, so the transitions from or to them are unreliable.", "The lowest plasmon is taken as the first energy at which ε₁ rises through zero with an ε₂ under 2, or under 5 if that zero is sharp. The strongest peak of energy loss can lie far higher. Over 8 eV ε₁ often grazes zero, so the plasmon can be many eV wide, and another zero could have counted. Its energy hasn't been tested against measurement."], "caution": "The crystal's structure or ground state is in some doubt; see the notes after the results.", "values": {"unscreened_plasma_energy_of_free_electrons_eV": 3.66, "least_unscreened_plasma_energy_over_polarisations_eV": 3.22, "polarisation_of_plasmon_and_onset": "along c", "lowest_plasmon_eV": 13.03, "interband_onset_eV": null, "reflectance_percent": {"450 nm": 52, "550 nm": 51, "633 nm": 52, "650 nm": 52}, "permittivity_at_633_nm": {"ε1": 1.0, "ε2": 19}, "interband_ε2": {"0.5 eV": 69, "0.75 eV": 37, "1 eV": 21, "1.25 eV": 23, "1.5 eV": 19, "2 eV": 19, "3 eV": 14, "5 eV": 8.0}, "colour_CIELAB": {"L*": 77, "a*": 1, "b*": 0, "C*": 1}, "sunlight_absorbed_by_an_opaque_piece_percent": 44, "daylight_through_a_10_nm_film_percent": 25, "width_of_hyperbolic_range_eV": 0.0, "absorption_of_a_small_sphere_in_water_um2_per_um3": {"400 to 700 nm": 15, "700 to 1350 nm": 6.6}, "mean_interband_ε2_from_800_to_2500_nm": 30}, "structure": {"cell": {"a": 4.388, "c": 11.523}, "sites": [["La", "2a", 0, 0, 0], ["Mg", "4b", 0, 0.5, 0.2461], ["Ga", "2a", 0, 0, 0.3889], ["Si", "2a", 0, 0, 0.601]], "relaxed_in": "r²SCAN", "starting_structure": "a calculated one from the Open Quantum Materials Database"}, "ground_state": {"method": "r²SCAN", "program": "dft", "energy_above_hull_meV_per_atom": 15, "magnetic_order": "ferromagnetic"}, "notes_on_the_results": {"notes": ["The free electrons' plasma energy is 3.66 eV (3.2 across c and 4.4 along c). The plasmon is given for light polarised along c, where the crystal conducts best. That polarisation's ε₁ first rises through zero at 1.15 eV, but with an ε₂ of 25 that is too damped to count as a plasmon. The lowest zero that is sharp, or has little loss, is the plasmon at 13.03 eV.", "For light polarised along c, the ε₂ of the transitions between bands is already over 1 at 0.3 eV, the lowest energy that is looked at, so no onset is given. A clear window, in which it stays under 1 just above the plasmon, is looked for only where the plasmon lies under 5 eV.", "At 633 nm, by axis, ε is 2.0 + 20i across c and −1.1 + 19i along c.", "The absorption of a small sphere of it in water has no strong, clear peak between 0.5 and 5 eV, but rises to 64 μm² per μm³ by 5 eV. The sphere's plasmon needs ε₁ near −3.5 and a small ε₂.", "From 1.36 eV to 2.68 eV, ε₁ is negative for one polarisation and positive for another, and that is the widest of several such stretches. But to count as hyperbolic it has to be larger in size than ε₂ in both, and no such range is 0.05 eV wide. Within that stretch it comes nearest at 1.54 eV, where ε is 3.7 + 17i across c and −4.9 + 23i along c.", "The remaining notes are on the crystal's structure and ground state.", "DFT often gives a metal weak moments that the real one lacks, so this one's may not be real."]}, "run_times": {"this_property": ["r²SCAN single point with independent-particle optics (5 atoms, 864 k-points, 69 bands, k·p interpolation between the k-points, spin-polarised): 1.7 min on 4 vCPUs (AMD EPYC)."]}}